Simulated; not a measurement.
{"formula": "Nd2Mn3Sb4S12", "space_group": "P-1", "property": "dielectric response", "method": {"name": "r²SCAN finite displacements for the vibrations and the Born charges, by forces and Berry phases, and PBEsol+U (U = 3.9 eV on Mn) perturbation theory for the electronic permittivity, at 0 K, in its magnetic order", "program": "our DFT code", "known_error": "In our tests on magnetic insulators, nearly all with a U, PBEsol's electronic permittivity on its own structures was typically 17% above the measured one (17 crystals, whose mean errors ran from 5 to 40%), and in CrN, where it stood in as it does here, both permittivities were about 35% above those of one measured film, but no tested crystal had 4f in the core."}, "notes": ["The indices and the reflectance, at normal incidence, hold well below the gap and above the vibrations, and the polarisability is by Clausius and Mossotti's relation. A single permittivity is a mean over directions, and the single index and the reflectance follow from the mean electronic permittivity. The principal indices are listed lowest first, and the birefringence is their spread.", "Tensors have x along a and y in the plane of a and b, and a Born tensor is that of the atom at its site's listed position, with a row for each direction of the field. An element's sites are numbered in the structure's order.", "The listed frequencies are harmonic, at Γ and transverse, with each degenerate set given once. Stability away from Γ wasn't calculated.", "The values leave out spin–orbit coupling.", "The remaining notes are on the crystal's structure and ground state.", "Nd is calculated as trivalent, with its 4f electrons held in the core, so their moment and levels are left out. Its PAW file is pslibrary's, regenerated with an added f projector that was set by agreement with VASP.", "The ground state's values with spin–orbit coupling are our DFT code's without it, plus the changes that VASP finds in r²SCAN, since our DFT code can't add it with our PAW files that hold 4f electrons in the core.", "r²SCAN can choose the wrong magnetic order, or give one to a crystal that really has none."], "caution": "Some of these results are doubtful; see the notes after them.", "structure": {"cell": {"a": 3.906, "b": 10.227, "c": 12.167, "alpha": 93.58, "beta": 98.3, "gamma": 100.84}, "sites": [["Nd", "2i", 0.1168, 0.3446, 0.8614], ["Mn", "1a", 0, 0, 0], ["Mn", "2i", 0.2267, 0.9947, 0.3827], ["Sb", "2i", 0.273, 0.7365, 0.82], ["Sb", "2i", 0.4855, 0.6652, 0.4488], ["S", "2i", 0.0912, 0.4717, 0.6505], ["S", "2i", 0.1369, 0.0849, 0.1966], ["S", "2i", 0.1856, 0.8626, 0.5441], ["S", "2i", 0.265, 0.4405, 0.103], ["S", "2i", 0.4148, 0.821, 0.0231], ["S", "2i", 0.4834, 0.1956, 0.7101]], "relaxed_in": "r²SCAN", "starting_structure": "a measured one from the Crystallography Open Database"}, "values": {"static_permittivity": null, "electronic_permittivity": 10.4, "ionic_permittivity": null, "refractive_index": 3.22, "principal_refractive_indices": [3.022, 3.198, 3.429], "birefringence": 0.406, "reflectance_below_the_gap": 0.277, "electronic_polarisability_Å3_per_formula_unit": 85.1, "static_permittivity_tensor": null, "electronic_permittivity_tensor": [[11.6, -0.2, -0.34], [-0.2, 10.2, 0.39], [-0.34, 0.39, 9.3]], "born_charges_e": [{"site": "Nd", "mean": 3.99, "tensor": [[3.88, -0.02, -0.19], [0.04, 3.57, 0.53], [0.05, -0.21, 4.53]]}, {"site": "Mn1", "mean": 2.66, "tensor": [[2.57, 0.01, -0.03], [-0.02, 3.33, 1.53], [0.01, 0.85, 2.07]]}, {"site": "Mn2", "mean": 2.75, "tensor": [[2.58, -0.06, -0.02], [-0.07, 3.06, -0.54], [0, 0.22, 2.61]]}, {"site": "Sb1", "mean": 4.71, "tensor": [[6.24, -0.02, -0.13], [0.06, 4.81, 0.08], [0.03, 0.01, 3.06]]}, {"site": "Sb2", "mean": 4.05, "tensor": [[6.06, -0.1, -0.16], [-0.18, 3.4, 0.55], [-0.52, 0.56, 2.68]]}, {"site": "S1", "mean": -2.83, "tensor": [[-3.85, -0.18, -0.08], [-0.05, -2.12, -0.79], [0.19, -0.25, -2.53]]}, {"site": "S2", "mean": -2.88, "tensor": [[-3.71, 0.01, 0.07], [0.07, -2.89, 0], [-0.06, 0.49, -2.04]]}, {"site": "S3", "mean": -3.01, "tensor": [[-3.58, 0.4, 0.15], [0.18, -3.09, -0.34], [0.26, -1.13, -2.37]]}, {"site": "S4", "mean": -3.3, "tensor": [[-4.23, -0.05, 0.13], [-0.07, -3.82, 0.01], [0.01, -0.08, -1.86]]}, {"site": "S5", "mean": -2.39, "tensor": [[-2.38, -0.01, 0.06], [0.01, -2.25, -0.14], [-0.05, 0.14, -2.55]]}, {"site": "S6", "mean": -2.4, "tensor": [[-2.29, 0.03, 0.17], [0.03, -2.33, -0.12], [0.08, -0.17, -2.58]]}], "infrared_active_frequencies_cm-1": [25, 51, 52, 64, 68, 78, 81, 96, 112, 123, 134, 138, 153, 157, 174, 180, 185, 199, 201, 204, 218, 229, 237, 252, 259, 277, 293, 304, 319, 337], "permittivity_that_each_adds": null, "other_optical_frequencies_cm-1": [28, 33, 56, 67, 74, 79, 86, 97, 112, 118, 138, 147, 158, 169, 180, 190, 198, 203, 211, 215, 226, 234, 241, 251, 260, 273, 288, 304, 315, 338], "highest_polar_longitudinal_frequency_cm-1": 340}, "ground_state": {"method": "r²SCAN", "program": "our DFT code", "energy_above_hull_meV_per_atom": 10, "magnetic_order_without_4f_moments": "antiferromagnetic"}, "notes_on_the_results": {"notes": ["Perturbation theory here doesn't take r²SCAN with spin, so the electronic permittivity is PBEsol+U's, on the same structure. HSE06 gave no electronic permittivity. One of its runs stopped before its end. So PBEsol stood in for HSE06, with a U of 3.9 eV on Mn. In our tests PBEsol+U's value was 8 to 34% above HSE06's in seven magnets, and 81% in one with a narrow gap, so it doesn't compare well with another crystal's in HSE06.", "The static permittivity is too unsure to count as a result. A polar vibration, at 25 cm⁻¹, is too near zero to tell whether the crystal would distort, since for such a vibration a real frequency under 29 cm⁻¹ can't be told from an imaginary one. As calculated, the static permittivity would be principal values of 16.5, 29.8 and 110, with a mean of 52.2. The polar vibrations' mean frequency, weighted by what each adds and taken over inverse squares, is only roughly 41 cm⁻¹.", "The lowest optical vibration's kinetic energy is 90% Sb, and the highest one's 87% S and 12% Sb.", "With so narrow a gap the electronic permittivity can be far off.", "The structure's symmetry forbids piezoelectricity.", "A comparison in PBEsol, with a U of 3.9 eV on Mn, on the crystal relaxed again, gave no result. One of its runs stopped before its end. That relaxation, and any run in PBEsol with phonons or Berry phases, count in this record's times, but not in its values.", "The remaining notes are on the crystal's structure and ground state.", "The crystal's relaxation began in space group C2/m with 21 atoms in the primitive cell, and didn't keep that symmetry.", "Without a U, the gap in r²SCAN of a compound with moments on an open d shell can be several times too narrow."]}, "run_times": {"this_property": ["Our DFT code, r²SCAN finite-difference Γ-point phonons with their ground state (42 atoms, 24 k-points, spin-polarised): 3.1 h on 16 vCPUs (Intel Xeon).", "Our DFT code, r²SCAN single point with Berry-phase polarisation, 64 runs (42 atoms, 60 k-points, spin-polarised): 35 s to 10 min each on 16 vCPUs, summing to 4.7 h.", "Our DFT code, HSE06 single point (42 atoms, 12 k-points, spin-polarised): 58 min on 16 vCPUs (AMD EPYC).", "Our DFT code, HSE06 DFPT permittivity and Born charges with their ground state, unfinished (42 atoms, 12 k-points, spin-polarised): 16 h on 32 vCPUs (Intel Xeon).", "Our DFT code, PBEsol+U single point, 3 runs (42 atoms, spin-polarised): from 53 s (12 k-points) to 2.3 min (48 k-points) on 16 vCPUs (Intel Xeon), summing to 5.1 min.", "Our DFT code, PBEsol+U single point with band energies, 6 runs (42 atoms, 48 k-points, spin-polarised): from 58 s (bands at 15 k-points) to 5.9 min (bands at 52 k-points) on 16 vCPUs (AMD EPYC), summing to 16 min.", "Our DFT code, PBEsol+U DFPT permittivity and Born charges with their ground state (42 atoms, 24 k-points, spin-polarised): 32 min on 32 vCPUs (Intel Xeon).", "Our DFT code, PBEsol+U relaxation (42 atoms, 12 k-points, spin-polarised, 12 steps): 6.1 min on 16 vCPUs (Intel Xeon).", "Our DFT code, PBEsol+U DFPT Γ-point phonons, permittivity and Born charges with their ground state, unfinished (42 atoms, 30 k-points, spin-polarised): 8.3 h on 32 vCPUs (Intel Xeon).", "Together these used 931 vCPU-hours."]}}